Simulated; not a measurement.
{"formula": "C10H10O4", "space_group": "P2_1/c", "property": "orbital make-up of the electronic states", "method": {"name": "r²SCAN+rVV10, with Löwdin's projections of the states", "program": "our DFT code", "known_error": "In our tests on 61 crystals, our DFT code and VASP agreed within 0.05 eV on a centre and 1 point on a share nine times in ten, but another choice of orbitals often changes a share by 10 to 60% of itself, and typically moves a centre by 0.1 eV, or by 0.3 for an early metal's d and 0.7 for a metal's p."}, "notes": ["Our DFT code projects the states on free atoms' orbitals, made orthogonal by Löwdin's method, and our own script averages over energy, so counts and shares are approximate.", "A shell's centre is the mean energy of the middle 80% of its filled states, over all its element's atoms, and its marks are the means around their 10% and 90% points. Its count includes its share of the bonds, so a formally empty shell has one too.", "What a shell has below the lowest energy that is counted, as in the 2s bands of N, O and F, is left out, so its count can be short.", "Energies are from the valence-band top, and states are counted down to −12 eV. A shell may have gaps between its marks, so its centre is a mean and needn't be a level. Weight in a distant band can pull a mark far out, and the centre too.", "The shares of the highest filled and the lowest empty state are means over any states that are degenerate with them. Those within 0.3 eV can differ, since a flatter band nearby can outweigh that state.", "The rest of the states lies in shells that aren't named, such as most elements' outer s, or in no orbital, as between the atoms.", "The remaining notes are on the crystal's structure and ground state.", "In a crystal of molecules, the gap in r²SCAN+rVV10 was typically 35 to 45% narrower than by G₀W₀ in our tests."], "caution": "The crystal's structure or ground state is in some doubt; see the notes after the results.", "structure": {"cell": {"a": 7.191, "b": 5.548, "c": 11.489, "beta": 101.86}, "sites": [["C", "4e", 0.0469, 0.2172, 0.4518], ["C", "4e", 0.0765, 0.5549, 0.116], ["C", "4e", 0.1243, 0.1618, 0.5699], ["C", "4e", 0.3124, 0.7423, 0.259], ["C", "4e", 0.3795, 0.7188, 0.8889], ["H", "4e", 0.0814, 0.116, 0.9121], ["H", "4e", 0.2203, 0.215, 0.1257], ["H", "4e", 0.2644, 0.7237, 0.9371], ["H", "4e", 0.4786, 0.6358, 0.422], ["H", "4e", 0.4556, 0.5483, 0.9026], ["O", "4e", 0.1501, 0.6074, 0.2354], ["O", "4e", 0.3885, 0.6844, 0.6815]], "relaxed_in": "r²SCAN+rVV10", "starting_structure": "a measured one from the Crystallography Open Database"}, "values": {"filled_shells": {"C 2p": {"electrons_per_atom": 2.7, "centre_eV": -4.43, "lower_mark_eV": -8.5, "upper_mark_eV": -0.7}, "H 1s": {"electrons_per_atom": 0.7, "centre_eV": -4.76, "lower_mark_eV": -8.7, "upper_mark_eV": -2.8}, "O 2p": {"electrons_per_atom": 4.5, "centre_eV": -3.61, "lower_mark_eV": -7.8, "upper_mark_eV": -0.7}}, "shares_within_0.3_eV_of_the_valence_band_top_percent": {"C 2p": 81, "O 2p": 15, "the rest": 3}, "shares_within_0.3_eV_of_the_conduction_band_bottom_percent": {"C 2p": 89, "O 2p": 3, "H 1s": 1, "the rest": 7}, "shares_of_the_highest_filled_state_percent": {"C 2p": 77, "O 2p": 20, "the rest": 3}, "shares_of_the_lowest_empty_state_percent": {"C 2p": 84, "O 2p": 6, "H 1s": 2, "the rest": 8}}, "ground_state": {"method": "r²SCAN+rVV10", "program": "our DFT code", "energy_above_hull_meV_per_atom": 206, "magnetic_order": "none"}, "notes_on_the_results": {"notes": ["The remaining notes are on the crystal's structure and ground state.", "Its volume ends 9% smaller and its cell's a ends 7% shorter than in the measured structure from which it began. The calculation leaves out thermal and zero-point expansion."]}, "run_times": {"this_property": ["Our DFT code, r²SCAN+rVV10 single point with density of states (48 atoms, 60 k-points, 400-point k-mesh for the density of states): 72 s on 16 vCPUs (Intel Xeon)."]}}